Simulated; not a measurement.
{"formula": "GdH2", "space_group": "Fm-3m", "property": "orbital make-up of the electronic states", "method": {"name": "r²SCAN, with Löwdin's projections of the states", "program": "our DFT code", "known_error": "In our tests on 61 crystals, our DFT code and VASP agreed within 0.05 eV on a centre and 1 point on a share nine times in ten, but another choice of orbitals often changes a share by 10 to 60% of itself, and typically moves a centre by 0.1 eV, or by 0.3 for an early metal's d and 0.7 for a metal's p."}, "notes": ["Our DFT code projects the states on free atoms' orbitals, made orthogonal by Löwdin's method, and our own script averages over energy, so counts and shares are approximate.", "A shell's centre is the mean energy of the middle 80% of its filled states, over all its element's atoms, and its marks are the means around their 10% and 90% points. Its count includes its share of the bonds, so a formally empty shell has one too.", "r²SCAN puts Gd's filled 4f states about 3 eV too high, and its empty ones too low.", "Energies are from the Fermi level, and states are counted down to −12 eV, or −17 for Gd 5d. A shell may have gaps between its marks, so its centre is a mean and needn't be a level. Weight in a distant band can pull a mark far out, and the centre too.", "Densities of states are of both spins, and are converged to about 5%, except beside narrow peaks and in dips. Those at the Fermi level are averaged over about 0.1 eV, so beside a steep edge they take in its tail.", "The rest of the states lies in shells that aren't named, such as most elements' outer s, or in no orbital, as between the atoms. Most metals' empty p shells aren't projected on, so their neighbours' counts and shares take in part of that weight.", "The d shell of Gd is wide enough to take in part of the neighbours' states, so its weight in the filled states and at the Fermi level can be too high.", "These states are calculated without spin–orbit coupling, which would split Gd 4f.", "The remaining notes are on the crystal's structure and ground state.", "r²SCAN can choose the wrong magnetic order in a metal."], "caution": "The crystal's structure or ground state is in some doubt; see the notes after the results.", "values": {"filled_shells": {"Gd 5d": {"electrons_per_atom": 2.1, "centre_eV": -3.14, "lower_mark_eV": -5.8, "upper_mark_eV": -0.4}, "Gd 4f": {"electrons_per_atom": 7.0, "centre_eV": -5.54, "lower_mark_eV": -5.7, "upper_mark_eV": -5.4}, "H 1s": {"electrons_per_atom": 1.1, "centre_eV": -4.89, "lower_mark_eV": -6.4, "upper_mark_eV": -3.8}}, "states_at_the_fermi_level_per_eV_per_atom": 0.23, "mean_states_per_eV_per_atom_in_ranges_from_the_fermi_level": {"−1.5 to 0 eV": 0.2, "−0.3 to 0 eV": 0.21, "0 to 0.3 eV": 0.23, "0 to 1.5 eV": 0.62}, "shares_at_the_fermi_level_percent": {"Gd 5d": 88, "Gd 4f": 4, "H 1s": 1, "the rest": 6}, "states_at_the_fermi_level_per_eV_per_atom_of_its_element": {"Gd 5d": 0.62, "Gd 4f": 0.028, "H 1s": 0.004}}, "structure": {"cell": {"a": 5.288}, "sites": [["Gd", "4a", 0, 0, 0], ["H", "8c", 0.25, 0.25, 0.25]], "relaxed_in": "r²SCAN", "starting_structure": "a measured one from the Crystallography Open Database"}, "ground_state": {"method": "r²SCAN", "program": "our DFT code", "energy_above_hull_meV_per_atom": 0, "magnetic_order": "antiferromagnetic"}, "notes_on_the_results": {"notes": ["Within 1.5 eV of the Fermi level the density of states, per eV and atom and averaged over about 0.1 eV, is highest (5.17) at the upper end of that range. Within 1.5 eV of the Fermi level it is lowest (0.095) at the lower end of that range.", "The remaining notes are on the crystal's structure and ground state.", "In its magnetic order, a distortion strains the crystal by up to 0.3%, which is averaged out in the structure that is given."]}, "run_times": {"this_property": ["Our DFT code, r²SCAN single point with density of states (6 atoms, 11×11×11 k-mesh, 21×21×21 k-mesh for the density of states, spin-polarised): 16 s on 16 vCPUs (AMD EPYC)."]}}